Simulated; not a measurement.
{"formula": "La4Fe3IrSi4", "space_group": "P-4m2", "property": "magnetic moments under pressure", "method": {"name": "r²SCAN, from cells of slightly less and more volume with the shape and atoms relaxed, at 0 K", "program": "dft", "known_error": "In our tests of r²SCAN on three strongly magnetic metals, the net moment's fall with pressure was within 12% of the measured one in two of them, but three times too small in YFe₂, and in 29 crystals whose d ln m/d ln V was 1 or more, another meta-GGA found no magnetic order in half, and typically differed by a factor of two in the rest."}, "notes": ["The values leave out spin–orbit coupling.", "The remaining notes are on the crystal's structure and ground state.", "r²SCAN puts the magnetic metals Cr, Fe and Co too low in energy beside many of their compounds, so one that has been made can seem unstable, most of all where that element is among its competing phases.", "r²SCAN can give a metal moments that are too large, or that the real one lacks, and can choose the wrong order."], "caution": "The crystal's structure or ground state is in some doubt; see the notes after the results.", "values": {"log_moment_slope_with_log_volume": 0.13, "hydrostatic_bulk_modulus_GPa": 53.4}, "structure": {"cell": {"a": 4.135, "c": 14.541}, "sites": [["La", "2g", 0, 0.5, 0.1571], ["La", "2g", 0, 0.5, 0.6578], ["Fe", "1a", 0, 0, 0], ["Fe", "1b", 0.5, 0.5, 0], ["Fe", "1c", 0.5, 0.5, 0.5], ["Ir", "1d", 0, 0, 0.5], ["Si", "2g", 0, 0.5, 0.417], ["Si", "2g", 0, 0.5, 0.9146]], "relaxed_in": "r²SCAN", "starting_structure": "a calculated one, made by putting other elements into a structure from the Materials Project or the Crystallography Open Database and relaxing it with the learned potential PET-OMat"}, "ground_state": {"method": "r²SCAN", "program": "dft", "energy_above_hull_meV_per_atom": 76, "magnetic_order": "antiferromagnetic"}, "notes_on_the_results": {"notes": ["With 2% less and more volume (steps of 0.02 in ln V), and the shape and atoms relaxed, in the same magnetic order, the pressure changes by +1.19 and −0.95 GPa, which is a bulk modulus of 53.4 GPa. Each 1% of volume changes a by 0.12% and c by 0.75%.", "The integral of the spin density's size, which is 0.49 μB per atom, changes by −0.27% when squeezed and by +0.26% when stretched, so d ln m/d ln V is 0.13.", "The remaining notes are on the crystal's structure and ground state.", "In its magnetic order, a distortion strains the crystal by up to 0.5%, which is averaged out in the structure that is given."]}, "run_times": {"this_property": ["r²SCAN relaxation in a fixed cell, 8 runs (24 atoms, 196 k-points, spin-polarised): from 3.4 min (3 steps) to 6.6 min (5 steps) on 16 vCPUs (AMD EPYC), summing to 36 min."]}}